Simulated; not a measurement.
{"formula": "CaGaSn2", "space_group": "P4/mmm", "property": "relaxed structure and formation energy", "method": {"name": "r²SCAN", "program": "dft", "known_error": "On alloys and other crystals with few anions or none in our tests, it missed measured formation enthalpies by 0.05 eV per atom and volumes by 1.5% on average. Its competing phases and elements may have used any of our builds. Put on one zero, their energies agreed within 0.13 meV per atom in nine of ten, but about one magnetic run in fifty ended in another state."}, "notes": ["A learned potential took the relaxation's first steps, and DFT finished it. No distortion of lower symmetry was looked for, except any that an order of spins or orbitals brings, so the crystal may be unstable against one.", "The values with spin–orbit coupling rest on a further run, with no atom moved. All the others leave it out.", "The hull is built from a list of measured and predicted phases of these elements, in the same method. Most of those were relaxed by a learned potential and then loosely by DFT, which in a few left the potential's cell as it was.", "The states at the Fermi level are averaged over about 0.1 eV.", "The formation energy is relative to fcc Ca, α-Ga and grey Sn.", "Our list of phases has no other structure of this formula, so none was compared.", "r²SCAN puts grey tin, the reference for Sn, about 0.1 eV per atom too far below white tin, the metal (against the real difference in Mehl et al., arXiv:2010.07168). So a metal's formation energy can be about 0.1 eV too high for each Sn atom, as our fit to measured intermetallics also finds, with a wide scatter. That changes its energy above the hull only where elemental Sn is a competing phase."], "values": {"formation_energy_eV_per_atom": -0.332, "energy_above_hull_meV_per_atom": 114, "cohesive_energy_eV_per_atom": 3.19, "band_gap_eV": 0.0, "states_at_fermi_level_per_eV_per_atom": 0.41, "unenhanced_sommerfeld_coefficient_mJ_per_K2_per_mol_of_atoms": 0.96, "density_g_per_cm3": 5.87, "volume_Å3_per_atom": 24.55, "magnetic_order": "none", "formation_energy_with_spin_orbit_eV_per_atom": -0.332, "band_gap_with_spin_orbit_eV": 0.0, "states_at_fermi_level_with_spin_orbit_per_eV_per_atom": 0.4, "dimensions_of_bonding": 3, "is_polar": false, "nearest_neighbours_Å": {"Ca–Ga": 3.19, "Sn–Sn": 3.19}, "neighbours": {"Ca": "4 Ga at 3.19 Å and 8 Sn at 3.30 Å [cuboctahedron]", "Ga": "4 Ca at 3.19 Å and 8 Sn at 3.30 Å [cuboctahedron]", "Sn": "4 Sn at 3.19 Å, 4 Ca at 3.30 Å and 4 Ga at 3.30 Å"}, "lowest_mixture_of_other_formulas": [{"formula": "CaGaSn", "space_group": "P6_3/mmc", "share_of_atoms": 0.75, "formation_energy_eV_per_atom": -0.595, "structure_is_from": "the Materials Project"}, {"formula": "Sn", "share_of_atoms": 0.25}], "energy_above_that_mixture_meV_per_atom": 114}, "structure": {"cell": {"a": 4.515, "c": 4.817}, "sites": [["Ca", "1a", 0, 0, 0], ["Ga", "1c", 0.5, 0.5, 0], ["Sn", "2e", 0, 0.5, 0.5]], "relaxed_in": "r²SCAN", "before_relaxation": {"source": "a calculated one from the Alexandria database", "space_group": "P4/mmm", "cell": {"a": 4.57, "c": 4.811}, "sites": [["Ca", "1a", 0, 0, 0], ["Ga", "1c", 0.5, 0.5, 0], ["Sn", "2e", 0, 0.5, 0.5]]}}, "notes_on_the_results": {"notes": ["No moments survive from a start with parallel spins."]}, "run_times": {"relaxation_and_ground_state": ["The learned potential PET-MAD, first guess at the structure, which DFT may not use (4 atoms): 22 s on 4 vCPUs (Intel Xeon).", "r²SCAN single point, 3 runs (4 atoms): from 6 s (5×5×5 k-mesh, spin-polarised) to 7 s (320 k-points, spin-polarised, light settings) on 4 vCPUs (AMD EPYC), summing to 19 s.", "r²SCAN relaxation (4 atoms, 360 k-points, 8 steps): 14 s on 4 vCPUs (AMD EPYC).", "r²SCAN relaxation (4 atoms, 2,178 k-points, 5 steps): 9 s on 16 vCPUs (AMD EPYC).", "r²SCAN single point with band energies (4 atoms, 432 k-points, bands at 228 k-points): 9 s on 4 vCPUs (AMD EPYC).", "r²SCAN single point with density of states (4 atoms, 1,458 k-points): 14 s on 4 vCPUs (AMD EPYC).", "r²SCAN+SOC single point with density of states (4 atoms, 1,458 k-points): 16 s on 16 vCPUs (AMD EPYC).", "Together these used 12 vCPU-minutes."]}}